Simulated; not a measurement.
{"kind": "a ferroelectric domain wall in a random alloy", "material": "Zr₀.₉₈₆Si₀.₀₁₄O₂", "phase": "the polar orthorhombic phase (Pca2₁), with its long axis a, its polar and spacer layers of oxygen stacked along b, and its polar axis c. Its non-polar parent is taken as the cubic fluorite", "condition": "on its own relaxed lattice", "wall": "180° wall on (010), with the tetragonal pattern kept and the polar layers in register", "domains": "B is A under the operation (−a,b,−c) about a cation's site of the cubic fluorite. The tetragonal pattern is the oxygen columns' alternating shift along a.", "route": "As the wall moves, each oxygen stays within its own tetrahedron of cations.", "method": "Plane-wave PAW DFT at 0 K, with no applied field and no zero-point energy, in the DFT code, whose builds are named with the runs below. The main method is r²SCAN+rVV10, on whose forces the structures were relaxed. The periodic cell has 216 sites and two walls, and is 45 Å long. It holds one random arrangement (number 1), with the guests spread evenly over the planes, and its lattice is the single domain's, relaxed in the host's shape. The wall's energy is the mean of four walls, from two cells in which the domains have changed places, so that the alloy's local preference for either domain cancels. One wall was then put at four places, 5.1 Å apart, which climbing elastic bands join. The learned potential PET-MAD proposed starts and steps. It relaxed 6 shaken copies of each single domain, 11 of each place of the wall and several starting paths for each band, and DFT tried the lowest. A copy of a single domain in which a row had reversed wasn't counted, though in a rich alloy one can be lower. The values in r²SCAN, PBEsol, LDA and HSE06 are single points on the main method's structures, stretched as each one's lattice of the pure host is, which tend to agree better than separate relaxations would. At this wall the LDA can favour the form halfway through a step, where it usually has no point. So its barriers, which count from a band's ends, can lie far under its highest climbs, as they did by 21 to 69% in three alloys that are rich in Zr. In a rich alloy the pure host's stretch leaves the other methods under stress. The DFT code's energies are on a shifted 2×2×1 k-mesh, at a cutoff of 540 eV (510 in HSE06). Its search for lower electronic states was on for each of those points, which were closed shells, without spin.", "numerical_checks": "One arrangement in a small cell is only a sample. Along one series of AlScN the wall's energy strayed from a smooth trend by up to about 20%. Barriers hold only for the cell that is named, since in AlN eight lone defects' effects on one changed by 100% of their mean size, on average, in a cell of twice the area.", "series": ["The 180° wall on (010), with the tetragonal pattern kept and the polar layers in register, moving so that each oxygen stays within its own tetrahedron of cations, in ZrO₂ alloyed with Si, in arrangement 1, changing the share of its Zr that is replaced", "The 180° wall on (010), with the tetragonal pattern kept and the polar layers in register, moving so that each oxygen stays within its own tetrahedron of cations, in ZrO₂ with about 2% of its Zr replaced, in arrangement 1, changing the guests"], "lab_check": "No measured wall energy, barrier or binding energy was found for HfO₂ or ZrO₂, so these values are unchecked. Of the first twelve 180° walls calculated in Hf₀.₅Zr₀.₅O₂, the main method's lowest is the one that is locally Pbca, which is the one that has been imaged (PMC8814215). That is a weak test, since earlier calculations agree. A preprint's line scans find more La at two of HfO₂'s walls than in the domains (arXiv:2603.15041), and our mark, set beforehand, was that La paired with a vacancy binds by over 0.05 eV at more than half of the walls. It does so at four of the six that were calculated, one of them by only 0.07 eV, and the other two give no binding, since the vacancy hops. That too is weak, as it tests only a sign, and our rule for telling a hop was settled after those runs.", "doubts": ["Some of these results are doubtful; see the notes after them."], "wall_energy_mJ_per_m2": {"r²SCAN+rVV10": 226, "r²SCAN": 209, "PBEsol": 228, "LDA": 241, "HSE06": 209}, "agreement": "The methods agree on the sign of the wall's energy, and span 13% of the largest value.", "frame": "The wall lies in the xy plane, with the domain A above it and B below, and a step moves it upwards, so that B grows. From the non-polar parent, A's cations are shifted against its anions towards +x, and B's towards −x, and at a 90° wall both towards +z as well. A row is a line of atoms along x.", "steps": [{"band": 1, "cations_beside_the_oxygens_that_move": {"Zr": 23, "Si": 1}, "top_over_its_first_and_last_end_eV": {"r²SCAN+rVV10": [0.112, 0.473], "r²SCAN": [0.065, 0.443], "PBEsol": [0.069, 0.451], "LDA": [0.174, 0.526], "HSE06": [0.033, 0.448]}, "highest_climb_between_its_images_upwards_and_downwards_eV": {"r²SCAN+rVV10": [0.59, 1.01]}}], "in_r²SCAN+rVV10": {"lattice_Å": {"a": 5.268, "b": 5.051, "c": 5.082}, "shift_between_the_domains_as_a_share_of_the_pure_host's": 0.987, "wall's_area_in_the_cell_Å2": 53.5, "pure_host's_wall_energy_mJ_per_m2": 308, "bonds_and_charges": {"about": "An ion's neighbours are the counter-ions within 1.27 times the mean of its three shortest bonds.", "in_a_single_domain": {"O": {"least_and_most_Bader_charge": [-1.52, -1.28]}, "Zr": {"ions_by_number_of_neighbours": {"7": 71}, "shortest_mean_longest_bond_Å": [1.998, 2.161, 2.433], "least_and_most_Bader_charge": [2.68, 2.7]}, "Si": {"ions_by_number_of_neighbours": {"5": 1}, "shortest_mean_longest_bond_Å": [1.683, 1.779, 1.897], "least_and_most_Bader_charge": [3.28, 3.28]}}, "within_2.9_Å_of_the_walls": {"O": {"least_and_most_Bader_charge": [-1.52, -1.32]}, "Zr": {"ions_by_number_of_neighbours": {"7": 12, "8": 4}, "shortest_mean_longest_bond_Å": [2.028, 2.196, 2.531], "least_and_most_Bader_charge": [2.69, 2.7]}}}}, "gap_on_the_k-mesh,_which_misses_Γ,_in_a_single_domain_and_with_the_walls_eV": {"r²SCAN+rVV10": [4.38, 4.4], "HSE06": [5.52, 5.55]}, "structure_in_r²SCAN+rVV10": {"about": "The atoms within 2.9 Å of the plane where the domains were joined, in Å.", "cell": [[5.082, 5.268, 0.0], [-5.082, 5.268, 0.0], [0.268, -0.042, 45.632]], "atoms": ["O 1.170 1.617 -2.499", "O -1.386 6.315 -2.459", "O 1.182 4.274 -2.507", "O 3.748 3.642 -2.403", "O 1.160 6.874 -2.510", "O -1.368 1.031 -2.524", "O -3.909 4.284 -2.473", "O -1.378 3.642 -2.520", "Zr -0.130 0.009 -1.193", "Zr 2.446 2.601 -1.198", "Zr -0.052 5.300 -1.236", "Zr -2.660 2.657 -1.237", "O 1.082 1.112 0.095", "O -1.481 6.819 0.198", "O 1.138 3.719 -0.051", "O 3.674 4.214 0.100", "O 1.083 6.400 0.102", "O -1.462 1.559 0.055", "O -3.954 3.713 -0.016", "O -1.411 4.238 -0.069", "Zr -0.212 2.778 1.189", "Zr -2.685 5.211 1.265", "Zr -0.180 8.033 1.319", "Zr 2.329 5.199 1.330", "O 0.799 1.946 2.781", "O 0.539 4.591 2.204", "O 3.060 3.352 2.504", "O 0.863 7.147 2.816", "O -1.652 0.804 2.800", "O -4.431 4.540 2.242", "O -1.893 3.466 2.244"]}, "notes_on_the_results": {"doubts": ["Band 1 passes a form that lies at least 540 meV below both its ends (53% of its height), which the values leave out.", "From 2 of its four places the wall slid to another, or rows away from it reversed, so no mean barrier is given."]}, "run_times": ["r²SCAN+rVV10 relaxation of the unit cell, with starts or steps proposed by the learned potential PET-MAD, and its Berry phases (12 atoms): 42 s on 8 vCPUs (AMD EPYC).", "r²SCAN+rVV10 relaxations and elastic bands of a clean wall in the DFT code, with starts or steps proposed by the learned potential PET-MAD and a rough term for long-range fields (108 atoms): 2,307 s on 16 vCPUs (AMD EPYC).", "r²SCAN+rVV10 single points, with a search for lower electronic states, 2 runs (108 to 216 atoms): 869 to 1,870 s each on 16 vCPUs (AMD EPYC, Intel Xeon).", "r²SCAN+rVV10 relaxations of the alloy's two single domains, in the DFT code, with starts or steps proposed by the learned potential PET-MAD (216 atoms): 1,126 s on 16 vCPUs (Intel Xeon).", "r²SCAN+rVV10 relaxations of the alloy with the wall at one place, in the DFT code, with starts or steps proposed by the learned potential PET-MAD, 5 runs (216 atoms): 341 to 674 s each on 16 vCPUs (AMD EPYC, Intel Xeon).", "r²SCAN+rVV10 elastic bands of one step of the wall, in the DFT code, with starts or steps proposed by the learned potential PET-MAD (216 atoms): 3,653 s on 16 vCPUs (Intel Xeon).", "r²SCAN relaxation of the unit cell, with starts or steps proposed by the learned potential PET-MAD, and its Berry phases (12 atoms): 49 s on 8 vCPUs (AMD EPYC).", "r²SCAN single points, with a search for lower electronic states (216 atoms): 2,043 s on 16 vCPUs (Intel Xeon).", "PBEsol relaxation of the unit cell, with starts or steps proposed by the learned potential PET-MAD, and its Berry phases (12 atoms): 51 s on 8 vCPUs (AMD EPYC).", "PBEsol single points, with a search for lower electronic states (216 atoms): 822 s on 16 vCPUs (Intel Xeon).", "LDA relaxation of the unit cell, with starts or steps proposed by the learned potential PET-MAD, and its Berry phases (12 atoms): 42 s on 8 vCPUs (AMD EPYC).", "LDA single points, with a search for lower electronic states (216 atoms): 953 s on 16 vCPUs (Intel Xeon).", "HSE06 relaxation of the unit cell, with starts or steps proposed by the learned potential PET-MAD (12 atoms): 51 s on 8 vCPUs (AMD EPYC).", "HSE06 single points, with a search for lower electronic states (216 atoms): 142 s on one H100."]}